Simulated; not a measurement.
{"formula": "V2Ga3", "space_group": "P4/m", "property": "plasma frequency and Fermi velocity", "method": {"name": "r²SCAN", "program": "The DFT code and BoltzTraP2 26.3.1", "known_error": "In our tests on 28 metals, its plasma frequencies missed the measured ones by 13% in the median and were mostly too high, most of all in the magnets Fe and FeSn, at 1.7 and 2.6 times the measured."}, "notes": ["BoltzTraP2 interpolated the bands from 1968 irreducible k-points. The sums over the Fermi surface are at 300 K, without spin–orbit coupling. The plasma frequency is Drude's, unscreened. All electrons are taken to have one mean free path λ, which isn't calculated. Correlations that make electrons heavier are left out.", "These are the figures of the magnetic order that is given, and can change much with that order."], "caution": "The crystal's structure or ground state is in some doubt; see the notes after the results.", "values": {"plasma_frequency_eV": 2.8, "rms_fermi_velocity_1e5_m_per_s": 3.07, "resistivity_times_mean_free_path_1e-16_ohm_m2": 20.9, "lowest_plasma_frequency_eV": 2.41, "highest_plasma_frequency_eV": 3.44, "resistivity_times_mean_free_path_along_best_axis_1e-16_ohm_m2": 14.5, "resistivity_times_mean_free_path_along_worst_axis_1e-16_ohm_m2": 26.7}, "structure": {"cell": {"a": 5.973, "c": 4.012}, "sites": [["V", "4j", 0.1986, 0.3768, 0], ["Ga", "1a", 0, 0, 0], ["Ga", "1d", 0.5, 0.5, 0.5], ["Ga", "4k", 0.1051, 0.684, 0.5]], "relaxed_in": "r²SCAN", "starting_structure": "a calculated one from the Alexandria database"}, "ground_state": {"method": "r²SCAN", "program": "dft", "energy_above_hull_meV_per_atom": 78, "magnetic_order": "antiferromagnetic"}, "notes_on_the_results": {"notes": ["The plasma frequency is 2.41 eV in the ab plane and 3.44 along c, with a root mean square of 2.80. On their own k-mesh, these sums have 0.46 states per eV and atom at the Fermi level.", "The resistivity times λ is 26.7 × 10⁻¹⁶ Ω m² in the ab plane and 14.5 along c, with a harmonic mean of 20.9.", "The remaining notes are on the crystal's structure and ground state.", "Only some starts reach its moments, and DFT often gives such a metal moments that the real one lacks, so this one's may not be real."]}, "run_times": {"this_property": ["r²SCAN single point with band energies, 13 runs (20 atoms, 300 k-points, spin-polarised): from 20 s (bands at 44 k-points) to 1.9 min (bands at 492 k-points) on 16 vCPUs, summing to 15 min.", "BoltzTraP2, band interpolation and Boltzmann transport, 5 runs (20 atoms): from 5 s (18 bands, 108 irreducible k-points) to 29 s (18 bands, 1,968 irreducible k-points) on 4 vCPUs (Intel Xeon), summing to 57 s.", "Together these used 4.1 vCPU-hours."]}}